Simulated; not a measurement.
{"formula": "LiEuPSe4", "space_group": "Ama2", "property": "relaxed structure and ground state", "method": {"name": "LDA", "program": "dft", "in_general": "The crystal is relaxed with density functional theory in a plane-wave PAW code, using LDA, the local density approximation, with spin. DFT starts from a learned potential's guess (PET-MAD or PET-OMat) where that lies near the starting structure, and from the starting structure too where the guess goes far. A few collinear magnetic orders are tried wherever a moment survives, and the relaxation keeps the starting symmetry unless such an order lowers it. All this is at 0 K, for perfectly ordered crystals, without zero-point energy, spin–orbit coupling, a Hubbard U or long-range dispersion forces.", "caveats": ["The ground state's runs didn't search the filling of the open d or f shell, so a state of lower energy, perhaps with a gap, may have been missed.", "Its PAW files were made for PBE, and in tests two programs' LDA formation energies typically differed by 0.01 eV per atom, and by 0.02 in oxides."]}, "caution": "Some of these results are doubtful; see the notes after them.", "structure": {"cell": {"a": 9.53, "b": 9.591, "c": 7.086}, "sites": [["Li", "4a", 0, 0, 0], ["Eu", "4a", 0, 0, 0.4709], ["P", "4b", 0.25, 0.2098, 0.9792], ["Se", "4b", 0.25, 0.0184, 0.1636], ["Se", "4b", 0.25, 0.3948, 0.1656], ["Se", "8c", 0.0535, 0.2097, 0.8082]], "relaxed_in": "LDA", "starting_structure": "a calculated one from the Materials Project", "before_relaxation": {"space_group": "Ama2", "cell": {"a": 9.713, "b": 10.012, "c": 7.593}, "sites": [["Li", "4a", 0, 0, 0], ["Eu", "4a", 0, 0, 0.4746], ["P", "4b", 0.25, 0.2159, 0.9989], ["Se", "4b", 0.25, 0.0291, 0.1695], ["Se", "4b", 0.25, 0.3995, 0.1691], ["Se", "8c", 0.0569, 0.213, 0.8348]]}}, "values": {"volume_Å3_per_atom": 23.13, "density_g_per_cm3": 5.19, "formation_energy_eV_per_atom": -0.914, "band_gap_eV": 0.0, "magnetic_order": "antiferromagnetic", "net_spin_moment_μB_per_formula_unit": 0.0, "largest_atomic_spin_moment_μB": 6.7}, "notes_on_the_results": {"notes": ["Relaxed LiEuPSe₄: space group Ama2, 14 atoms in the primitive cell, 23.13 Å³ per atom, 5.19 g/cm³", "Neighbours: Li has 4 Se (2 at 2.48 and 2 at 2.66 Å) and 1 Eu at 3.34 Å [LiSe₄, with angles of 90, 114, 119 and 128°]. Eu has 8 Se at 2.93 to 3.23 Å and 1 Li at 3.34 Å. P has 4 Se (1 at 2.21, 2 at 2.23 and 1 at 2.25 Å). Se1 has 1 P at 2.25 Å, 2 Li at 2.66 Å and 2 Eu at 3.23 Å. Se2 has 1 P at 2.21 Å and 2 Eu at 2.93 Å. Se3 has 1 P at 2.23 Å, 1 Li at 2.48 Å and 2 Eu at 3.06 and 3.17 Å.", "Formation energy: −0.914 eV per atom, from bcc Li (space group Im-3m), bcc Eu (space group Im-3m, antiferromagnetic in LDA), black P (space group Cmce; measured enthalpies usually start from red P or else from white P, which lies higher) and trigonal Se (space group P3_121).", "Magnetism: antiferromagnetic, with no net moment. Spins are opposed in all of the Eu–Eu pairs at 4.77 Å and in none at 5.96 Å. The spins form alternating (100) layers, 4.8 Å apart. The pairs that Se bridges at over 140° are Eu–Se–Eu at 5.96 Å (147°), all parallel. The moments within atomic spheres, whose radii are about 0.4 of each atom's shortest bond and so grow with it, are Eu ±6.70 μB.", "This is the lowest state found from nine collinear starts. On the structure relaxed from parallel spins, rougher runs with fewer k-points give the states these energies in meV per Eu, by the share of Eu–Eu pairs that are opposed: this order (all at 4.77 Å and none at 5.96 Å), −6.3; none at 4.77 Å and all at 5.96 Å, −6.3; half at 4.77 Å and all at 5.96 Å, −4.2; half at 4.77 Å and half at 5.96 Å, −3.9; parallel, 0. With the full k-points, and relaxed only where that promised a gain, this state lies 4.5 meV per Eu below parallel spins. Relaxing this order promised next to no gain, so its structure is the one to which the parallel start relaxed. The list leaves out further states, from −2.9 up.", "Band gap (LDA): none, or under 0.05 eV, as the valence and conduction bands touch or nearly do. The density of states at the Fermi level, averaged over about 0.1 eV, is 0.27 per eV per atom. But LDA puts europium's filled 4f states too high, which often closes a gap. The electrons here nearly fill whole bands, so the real crystal may well be a semiconductor."], "on_the_method": {"caveats": ["The density of states at the Fermi level, averaged over about 0.1 eV, is 0.27 per eV per atom. But LDA puts europium's filled 4f states too high, which often closes a gap."]}}, "run_times": {"this_calculation": ["LDA single point, 7 runs (14 atoms, spin-polarised): from 13 s (32 k-points) to 28 s (128 k-points, light settings) on 4 vCPUs (AMD EPYC), summing to 2.6 min.", "LDA single point, 9 runs (spin-polarised): from 21 s (28 atoms, 50 k-points, light settings) to 60 s (14 atoms, 294 k-points) on 16 vCPUs, summing to 4.5 min.", "LDA relaxation (14 atoms, 108 k-points, spin-polarised, 8 steps): 24 s on 16 vCPUs (AMD EPYC).", "LDA single point with band energies, 3 runs (14 atoms, 294 k-points, spin-polarised): from 45 s (bands at 11 k-points) to 2.5 min (bands at 282 k-points) on 16 vCPUs, summing to 4.4 min.", "Together these used 2.7 vCPU-hours."]}}